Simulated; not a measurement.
{"formula": "LaFe2Ge2", "space_group": "I4/mmm", "property": "electron–phonon coupling and superconductivity", "method": {"name": "An attempt at harmonic phonons and their coupling to the electrons by linear response in r²SCAN, without spin–orbit coupling, and then at the isotropic Eliashberg equations, with an assumed μ* of 0.13, the conventional value (arXiv:cond-mat/9604124), which we take at the phonons' root mean square energy", "program": "dft", "known_error": "In our tests on 39 superconductors it gave 0.3 to 5.5 times the measured transition temperature, and typically 1.3 times, on 20 its λ was typically 1.5 times the value inferred from experiment, and a few metals that hardly superconduct, or don't, got transitions of up to 12 K."}, "notes": ["The DFT code relaxed the crystal again in r²SCAN, where its volume is 6.2% smaller, its cell's proportions change by 10% and its atoms move by up to 0.25 Å. Linear response gave its harmonic phonons and their coupling to the electrons, on a mesh that stands for a supercell 12 Å wide. The electrons' smearing of 0.4 eV, with which the phonons were calculated, can hide a weak charge-density wave. For the sums over the Fermi surface, the phonons and their coupling were interpolated onto a much denser mesh.", "The remaining notes are on the crystal's structure and ground state.", "r²SCAN puts the magnetic metals Cr, Fe and Co too low in energy beside many of their compounds, so one that has been made can seem unstable, most of all where that element is among its competing phases.", "r²SCAN can give a metal moments that are too large, or that the real one lacks, and can choose the wrong order."], "caution": "Some of these results are doubtful; see the notes after them.", "values": {"electron_phonon_coupling_lambda": null, "superconducting_temperature_K": null}, "structure": {"cell": {"a": 4.085, "c": 10.976}, "sites": [["La", "2a", 0, 0, 0], ["Fe", "4d", 0, 0.5, 0.25], ["Ge", "4e", 0, 0, 0.3787]], "relaxed_in": "r²SCAN", "starting_structure": "a calculated one from the Materials Project"}, "ground_state": {"method": "r²SCAN", "program": "dft", "energy_above_hull_meV_per_atom": 43, "magnetic_order": "ferromagnetic"}, "notes_on_the_results": {"notes": ["No value is given. The ground state has moments, which a run in PBEsol didn't keep, and this calculation is of the crystal without them.", "The run's numbers follow all the same. They may be far off.", "Coupling: λ = 0.23, with 0.58 states per eV per atom at r²SCAN's Fermi level. The phonons that couple have a logarithmic mean of 16.6 meV and a root mean square of 20.8 meV, so λ⟨ω²⟩ = 100 meV². That product goes inversely as the mass of the atoms that move, so it weighs light atoms most, and compares the strength of scattering only between crystals of like masses. The highest phonon is 39.1 meV.", "Phonons under 15.3 meV give half of λ. By wavevector, the 44% of the zone that couples most strongly gives half. The three lowest of the 15 branches give 35%. By the atoms that move, La gives 0.07, Fe gives 0.07 and Ge gives 0.09.", "Transition: the isotropic Eliashberg equations give none down to 0.1 K with an assumed repulsion of μ* = 0.13, or even 0.10.", "The coupling makes the electrons 1 + λ = 1.23 times as heavy, and with that their heat capacity over the temperature is γ = 8.39 mJ/(mol K²) per formula unit. The bands alone give a plasma energy of E = 3.2 eV and a Fermi speed of v = 0.34 × 10⁶ m/s, in the mean over directions. With no isotropic transition, no gap, penetration depth or coherence length is given.", "With an eighth of the points on the mesh for the Fermi surface, λ comes out within 1%. The full mesh's density of states is within 3% of the converged one. The phonons' own mesh wasn't refined. At q = (0.5, 0, 0.5) in the reciprocal axes of the cell that is given, where a distortion would double the primitive cell, the phonons are merely interpolated, so an instability there could be missed."]}, "run_times": {"this_property": ["r²SCAN single point, 2 runs (5 atoms): 5 s (128 k-points) and 11 s (1,125 k-points) on 4 vCPUs (AMD EPYC).", "r²SCAN relaxation, 2 runs (5 atoms): 9 s (512 k-points, 2 steps) and 14 s (400 k-points, 6 steps) on 4 vCPUs (AMD EPYC).", "r²SCAN DFPT electron–phonon coupling with its ground state, Boltzmann resistivity and Eliashberg equations (5 atoms, 432 k-points, 16-point q-mesh, 8,192-point fine k- and q-mesh): 52 min on 16 vCPUs (AMD EPYC).", "Together these used 14 vCPU-hours."]}}